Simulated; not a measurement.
{"formula": "TlMnBrCl2", "space_group": "P4/mmm", "property": "band gap", "method": {"name": "HSE06, without phonons or spin–orbit coupling, but for the values that name the coupling", "program": "dft", "known_error": "In our tests on 44 magnetic insulators of 3d metals, HSE06 missed the measured gap, mostly an edge of absorption, by 0.7 eV on average, and was usually too wide."}, "notes": ["Whether the gap is direct is judged in the zone of the magnetic cell, which is twice as large as the crystal's primitive cell and folds its bands.", "Excitations within a partly filled d shell can absorb light far below this gap.", "That is with the moments along c, and is only an estimate, since a magnet's band edges may be other states in the two methods.", "The remaining notes are on the crystal's structure and ground state.", "r²SCAN+U+rVV10 can choose the wrong magnetic order, or give one to a crystal that really has none."], "values": {"band_gap_eV": 4.6, "gap_type": "indirect", "least_direct_gap_eV": 4.67, "band_gap_with_spin_orbit_eV": 4.24, "sizes_of_the_largest_moments_within_atomic_spheres_μB": {"Mn": 4.42}}, "structure": {"cell": {"a": 4.964, "c": 5.337}, "sites": [["Tl", "1a", 0, 0, 0], ["Mn", "1d", 0.5, 0.5, 0.5], ["Br", "1c", 0.5, 0.5, 0], ["Cl", "2e", 0, 0.5, 0.5]], "relaxed_in": "r²SCAN+U+rVV10 (U = 1.7 eV on Mn)", "starting_structure": "a calculated one from the Alexandria database"}, "ground_state": {"method": "r²SCAN+U+rVV10", "program": "dft", "energy_above_hull_meV_per_atom": 29, "band_gap_eV": 3.95, "band_gap_with_spin_orbit_eV": 3.59, "magnetic_order": "antiferromagnetic"}, "notes_on_the_results": {"notes": ["The gap with spin–orbit coupling is HSE06's, less the 0.36 eV that the coupling takes from the gap in r²SCAN+U+rVV10 on this structure."]}, "run_times": {"this_property": ["HSE06 single point with band energies (10 atoms, 3×3×3 k-mesh, bands at 5 k-points, spin-polarised): 40 s on 16 vCPUs (Intel Xeon)."]}}